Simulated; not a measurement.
{"formula": "Sc2Cu4Be3", "space_group": "Fmmm", "property": "optical response and colour of a metal", "method": {"name": "r²SCAN", "program": "dft", "known_error": "In our tests on 21 metals, its reflectance near 633 nm missed the measured one by 4 percentage points in the median, but by 19 to 28 in copper, TiN and AuAl₂, and in an earlier test by 38 in VN."}, "notes": ["The spectrum is that of independent particles, without local fields or spin–orbit coupling. The free electrons' damping isn't calculated, but taken as 0.1 eV. The transitions between bands are smeared by 0.1 eV, and their lifetimes, which would smooth peaks and dips, are left out.", "A reflectance is a flat surface's at normal incidence, and the colour is that of its mirror reflection in daylight. They and ε are means over polarisations. The film is free-standing and has that mean ε, and the sunlight is AM1.5G. The sphere is far smaller than the wavelength, and a value for a range is a mean over photon energy.", "r²SCAN puts the filled d bands of Cu too high, so any transitions from them begin too low, in a true metal by some tenths of an eV.", "The lowest plasmon is taken as the first energy at which ε₁ rises through zero with an ε₂ under 2, or under 5 if that zero is sharp. The strongest peak of energy loss can lie far higher. Over 8 eV ε₁ often grazes zero, so the plasmon can be many eV wide, and another zero could have counted. Its energy hasn't been tested against measurement."], "structure": {"cell": {"a": 4.607, "b": 8.196, "c": 11.934}, "sites": [["Sc", "8i", 0, 0, 0.3651], ["Cu", "16m", 0, 0.1677, 0.1638], ["Be", "4a", 0, 0, 0], ["Be", "8e", 0.25, 0.25, 0]], "relaxed_in": "r²SCAN", "starting_structure": "a guess, made by putting other elements into another crystal's structure, and relaxing or resizing it with learned potentials"}, "values": {"unscreened_plasma_energy_of_free_electrons_eV": 4.67, "least_unscreened_plasma_energy_over_polarisations_eV": 4.49, "polarisation_of_plasmon_and_onset": "none, as they are those of the mean ε", "lowest_plasmon_eV": 15.3, "interband_onset_eV": null, "reflectance_percent": {"450 nm": 46, "550 nm": 49, "633 nm": 56, "650 nm": 59}, "permittivity_at_633_nm": {"ε1": -6.4, "ε2": 12}, "interband_ε2": {"0.5 eV": 72, "0.75 eV": 31, "1 eV": 32, "1.25 eV": 25, "1.5 eV": 21, "2 eV": 11, "3 eV": 12, "5 eV": 7.4}, "plasmonic_quality_−ε1/ε2_at_633_nm": 0.55, "colour_CIELAB": {"L*": 76, "a*": 2, "b*": 4, "C*": 5}, "sunlight_absorbed_by_an_opaque_piece_percent": 39, "daylight_through_a_10_nm_film_percent": 36, "width_of_hyperbolic_range_eV": 0.0, "absorption_of_a_small_sphere_in_water_um2_per_um3": {"400 to 700 nm": 20, "700 to 1350 nm": 6.0}, "mean_interband_ε2_from_800_to_2500_nm": 32}, "ground_state": {"method": "r²SCAN", "program": "dft", "energy_above_hull_meV_per_atom": 0, "magnetic_order": "none"}, "notes_on_the_results": {"notes": ["The free electrons' plasma energy is 4.67 eV (4.7 along a, 4.8 along b and 4.5 along c). The mean ε₁ first rises through zero at 2.68 eV, but with an ε₂ of 12 that is too damped to count as a plasmon. The lowest zero that is sharp, or has little loss, is the plasmon at 15.30 eV.", "The mean ε₂ of the transitions between bands is already over 1 at 0.3 eV, the lowest energy that is looked at, so no onset is given. A clear window, in which it stays under 1 just above the plasmon, is looked for only where the plasmon lies under 5 eV.", "At 633 nm, by axis, ε is −3.6 + 12i along a, −1.3 + 9.3i along b and −14 + 14i along c. Depending on the polarisation, it reflects 53% along a, 44% along b and 73% along c, a contrast of 29 points.", "The absorption of a small sphere of it in water has no strong, clear peak between 0.5 and 5 eV, but rises to 69 μm² per μm³ by 5 eV. The sphere's plasmon needs ε₁ near −3.5 and a small ε₂.", "From 2.01 eV to 3.44 eV, ε₁ is negative for one polarisation and positive for another, and that is the widest of several such stretches. But to count as hyperbolic it has to be larger in size than ε₂ in both, and no such range is 0.05 eV wide. Within that stretch it comes nearest at 2.20 eV, where ε is 1.0 + 11i along a, 4.6 + 11i along b and −8.9 + 10i along c."]}, "run_times": {"this_property": ["r²SCAN single point with independent-particle optics (9 atoms, 600 k-points, 100 bands, k·p interpolation between the k-points): 68 s on 4 vCPUs (Intel Xeon)."]}}